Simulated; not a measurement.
{"formula": "SrF2", "space_group": "P6_3/mmc", "property": "Seebeck coefficient against doping and temperature", "of": {"carriers": "electrons"}, "method": {"name": "Boltzmann equation at a constant relaxation time, on r²SCAN's bands with spin–orbit coupling", "program": "The DFT code and BoltzTraP2 26.3.1", "known_error": "In our only tests with gaps over 1 eV in r²SCAN, on three oxides and TiCoSb, whose gaps reach 2.2 eV, it fell short of all 14 measured coefficients, typically by a third."}, "notes": ["BoltzTraP2 interpolated the bands from 84 k-points that symmetry leaves distinct, and misses further points near the edges by about 1 meV.", "Each mass is that of one parabolic band with as many electrons and the same conductivity or Seebeck coefficient.", "The values without an axis are for grains of all orientations side by side.", "While one sign of carrier conducts, the coefficient depends on how the relaxation time changes with energy, and not on its length. The second set of values has scattering in proportion to the density of states, which in doped crystals missed measurements by more, nearly always falling short, and sometimes had the wrong sign.", "Doping only moves the Fermi level in the static crystal's bands, which is crude at 10²¹ per cm³. Phonon drag and polarons are left out, and whether the crystal can be so doped or so heated isn't calculated.", "The remaining notes are on the crystal's structure and ground state.", "A real form can lie above another if it is made at high pressure or temperature. DFT can also misrank two forms, as r²SCAN puts rutile above anatase, and hcp Co above bcc.", "The gap of a halide in r²SCAN is typically 25 to 35% too narrow, by our tests."], "caution": "Some of these results are doubtful; see the notes after them.", "values": {"net_doping_per_cm3": [1e+18, 1e+19, 1e+20, 1e+21], "seebeck_coefficient_microvolt_per_K": {"300 K": [-413, -221, -73, null], "600 K": [-503, -308, -131, null], "900 K": [-558, -361, -176, null]}, "seebeck_coefficient_with_scattering_by_density_of_states_microvolt_per_K": {"300 K": [-364, -178, -48, null], "600 K": [-454, -260, -94, null], "900 K": [-506, -310, -129, null]}, "seebeck_coefficient_by_axis_microvolt_per_K": {"a": {"300 K": [-412, -221, -72, null], "600 K": [-502, -306, -130, null], "900 K": [-556, -359, -175, null]}, "c": {"300 K": [-414, -222, -74, null], "600 K": [-504, -309, -133, null], "900 K": [-559, -362, -177, null]}}, "conductivity_over_relaxation_time_1e18_per_ohm_m_s": {"300 K": [0.055, 0.55, 5.3, null], "600 K": [0.053, 0.53, 5.2, null], "900 K": [0.052, 0.52, 5.1, null]}, "conductivity_over_relaxation_time_by_axis_1e18_per_ohm_m_s": {"a": {"300 K": [0.041, 0.41, 4.0, null], "600 K": [0.04, 0.4, 3.9, null], "900 K": [0.039, 0.39, 3.8, null]}, "c": {"300 K": [0.081, 0.81, 7.9, null], "600 K": [0.08, 0.8, 7.9, null], "900 K": [0.079, 0.78, 7.7, null]}}, "fermi_level_above_the_conduction_band_bottom_eV": {"300 K": [-0.06, 0.01, 0.14, null], "600 K": [-0.17, -0.05, 0.12, null], "900 K": [-0.31, -0.12, 0.1, null]}, "conductivity_mass_in_electron_masses": {"300 K": [0.51, 0.52, 0.53, null], "600 K": [0.53, 0.53, 0.54, null], "900 K": [0.54, 0.54, 0.55, null]}, "seebeck_mass_in_electron_masses": {"300 K": [0.53, 0.54, 0.54, null], "600 K": [0.54, 0.54, 0.55, null], "900 K": [0.55, 0.55, 0.56, null]}, "highest_power_factor_over_relaxation_time_1e10_W_per_m_K2_s": {"300 K": 3.2, "600 K": 9.0, "900 K": 19}, "doping_at_that_power_factor_per_cm3": {"300 K": 4e+19, "600 K": 1e+20, "900 K": 8e+20}, "seebeck_coefficient_at_that_power_factor_microvolt_per_K": {"300 K": -130, "600 K": -131, "900 K": -74}, "with_a_coefficient_of_at_least_100_microvolt_per_K": {"highest_power_factor_over_relaxation_time_1e10_W_per_m_K2_s": {"900 K": 17}, "doping_at_that_power_factor_per_cm3": {"900 K": 2e+20}, "seebeck_coefficient_at_that_power_factor_microvolt_per_K": {"900 K": -123}}, "gap_of_these_bands_eV": 7.03}, "structure": {"cell": {"a": 4.125, "c": 5.694}, "sites": [["Sr", "2c", "1/3", "2/3", 0.25], ["F", "2a", 0, 0, 0], ["F", "2d", "1/3", "2/3", 0.75]], "relaxed_in": "r²SCAN", "starting_structure": "a calculated one from the Materials Project"}, "ground_state": {"method": "r²SCAN", "program": "dft", "energy_above_hull_meV_per_atom": 139, "magnetic_order": "none"}, "notes_on_the_results": {"notes": ["The bands have a gap of 7.03 eV, against a gap of 7.03 eV without spin–orbit coupling.", "Within 0.3 eV of their bottom, the conduction bands have minima at Γ (one valley).", "A null Seebeck coefficient at one doping is where the Fermi level would lie over 0.5 eV beyond the gap, which wasn't calculated.", "The highest power factor is sought among the dopings of 10¹⁷ to 10²¹ per cm³ that give the coefficient the carriers' own sign, and leave the Fermi level within 0.5 eV of the gap. At 900 K it is still rising at one of those limits. At 900 K its coefficient is under 100 μV/K in size, so the carriers' own conduction of heat would leave a poor thermoelectric.", "The remaining notes are on the crystal's structure and ground state.", "The crystal lies 139 meV per atom above another structure of this formula, a measured one (COD 9009043) in space group Fm-3m."]}, "run_times": {"this_property": ["r²SCAN+SOC single point with band energies, 3 runs (6 atoms, 144 k-points): from 13 s (bands at 13 k-points) to 24 s (bands at 48 k-points) on 4 vCPUs (Intel Xeon), summing to 53 s.", "BoltzTraP2, band interpolation and Boltzmann transport (6 atoms, 7 bands, 84 irreducible k-points): 10 s on 4 vCPUs (AMD EPYC).", "BoltzTraP2, band interpolation and search for valleys (6 atoms, 7 bands, 84 irreducible k-points): 4 s on 4 vCPUs (AMD EPYC).", "Together these used 4.5 vCPU-minutes."]}}